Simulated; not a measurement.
{"formula": "Cs2Mg2BiSb", "space_group": "P4mm", "property": "orbital make-up of the electronic states", "method": {"name": "r²SCAN+rVV10, with Löwdin's projections of the states", "program": "our DFT code", "known_error": "In our tests on 61 crystals, our DFT code and VASP agreed within 0.05 eV on a centre and 1 point on a share nine times in ten, but another choice of orbitals often changes a share by 10 to 60% of itself, and typically moves a centre by 0.1 eV, or by 0.3 for an early metal's d and 0.7 for a metal's p."}, "notes": ["Our DFT code projects the states on free atoms' orbitals, made orthogonal by Löwdin's method, and our own script averages over energy, so counts and shares are approximate.", "A shell's centre is the mean energy of the middle 80% of its filled states, over all its element's atoms, and its marks are the means around their 10% and 90% points. Its count includes its share of the bonds, so a formally empty shell has one too.", "Energies are from the valence-band top, and states are counted down to −17 eV. A shell may have gaps between its marks, so its centre is a mean and needn't be a level. Weight in a distant band can pull a mark far out, and the centre too.", "The shares of the highest filled and the lowest empty state are means over any states that are degenerate with them. Those within 0.3 eV can differ, since a flatter band nearby can outweigh that state.", "The empty d shell of Cs isn't projected on, so the other atoms' shares take in part of that weight.", "These states are calculated without spin–orbit coupling, which would split Bi 6p, Cs 5p and Sb 5p, and could mix or swap the make-up of the band edges.", "The remaining notes are on the crystal's structure and ground state.", "The ground state's two gaps alone don't show whether spin–orbit coupling has inverted the bands.", "Without spin–orbit coupling, the gap in r²SCAN+rVV10 of a compound of Pb, Bi or Po can be far wider than the real one, as it is in PbTe and Bi₂Te₃.", "With spin–orbit coupling a gap in r²SCAN+rVV10 is usually too narrow, unless the bands are inverted, so it needn't be nearer the real one than the gap without."], "caution": "Some of these results are doubtful; see the notes after them.", "structure": {"cell": {"a": 4.952, "c": 8.952}, "sites": [["Cs", "1a", 0, 0, 0], ["Cs", "1b", 0.5, 0.5, 0.2835], ["Mg", "2c", 0.5, 0, 0.6463], ["Bi", "1a", 0, 0, 0.46], ["Sb", "1b", 0.5, 0.5, 0.8235]], "relaxed_in": "r²SCAN+rVV10", "starting_structure": "a calculated one from the Open Quantum Materials Database"}, "values": {"filled_shells": {"Cs 5p": {"electrons_per_atom": 6.0, "centre_eV": -9.64, "lower_mark_eV": -10.1, "upper_mark_eV": -9.2}, "Bi 6s": {"electrons_per_atom": 1.8, "centre_eV": -10.02, "lower_mark_eV": -10.6, "upper_mark_eV": -8.2}, "Bi 6p": {"electrons_per_atom": 4.8, "centre_eV": -1.37, "lower_mark_eV": -3.0, "upper_mark_eV": -0.4}, "Sb 5s": {"electrons_per_atom": 1.8, "centre_eV": -8.37, "lower_mark_eV": -9.4, "upper_mark_eV": -6.6}, "Sb 5p": {"electrons_per_atom": 4.9, "centre_eV": -1.52, "lower_mark_eV": -3.1, "upper_mark_eV": -0.5}}, "shares_within_0.3_eV_of_the_valence_band_top_percent": {"Bi 6p": 56, "Sb 5p": 38, "the rest": 6}, "shares_within_0.3_eV_of_the_conduction_band_bottom_percent": {"Sb 5p": 1, "Bi 6p": 1, "the rest": 98}, "shares_of_the_highest_filled_state_percent": {"Bi 6p": 56, "Sb 5p": 40, "the rest": 4}, "shares_of_the_lowest_empty_state_percent": {"the rest": 100}}, "ground_state": {"method": "r²SCAN+rVV10", "program": "our DFT code", "energy_above_hull_meV_per_atom": 1, "magnetic_order": "none"}, "notes_on_the_results": {"notes": ["The highest energy at which Cs 5p holds most of the states is −9.15 eV, and the next band begins 0.65 eV above that.", "The rest of the states lies in shells that aren't named, such as most elements' outer s, or in no orbital, as between the atoms. At the conduction-band bottom it is so large that the named shells are a poor description. Most metals' empty p shells aren't projected on, so their neighbours' counts and shares take in part of that weight."]}, "run_times": {"this_property": ["Our DFT code, r²SCAN+rVV10 single point with density of states (6 atoms, 75 k-points, 847-point k-mesh for the density of states): 24 s on 16 vCPUs (Intel Xeon)."]}}